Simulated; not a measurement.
{"formula": "Gd5Pt2In4", "space_group": "Pbam", "property": "Mössbauer parameters", "of": {"nucleus": "155Gd"}, "method": {"name": "r²SCAN", "program": "dft", "known_error": "In our tests its isomer shifts missed 17 measured ones by 0.02 mm/s on average, of a range of 0.7."}, "notes": ["The parameters are for atoms at rest. Velocities are for the γ ray of 86.5 keV. The coupling is eQVzz, for the ground level's tabulated quadrupole moment Q of +1270 mb (Stone, IAEA, INDC(NDS)-0833, 2021). A site's number counts its element's sites in the structure's order.", "The isomer shift is against a source in SmPd₃, from the density at the nucleus by a straight line that is fitted to the measured shifts of 17 sites. Thirteen of those sites are in closely related silicides, and none is in an oxide. In our tests on three metals, Vzz was 0.4 to 1.6 times the measured one.", "Spin–orbit coupling is left out, which can move the gradients at and beside Gd, Pt and In. In our tests it moved some heavy elements' by next to nothing, and Bi's in Bi₂Se₃ by over half.", "The gradients are those of the magnetic state, whose order, uneven filling of the orbitals or slight distortion can give a site a gradient or an asymmetry that the structure's symmetry forbids.", "Where the asymmetry is near 1, the signs and Vzz's axis say little.", "The remaining notes are on the crystal's structure and ground state.", "r²SCAN can choose the wrong magnetic order in a metal."], "caution": "The crystal's structure or ground state is in some doubt; see the notes after the results.", "values": {"sites": {"Gd1": {"isomer_shift_mm_per_s": 0.41, "quadrupole_coupling_mm_per_s": 2.56, "Vzz_1e21_V_per_m2": 5.81, "asymmetry": 0.89, "Vzz_axis": "towards a neighbouring Gd"}, "Gd2": {"isomer_shift_mm_per_s": 0.31, "quadrupole_coupling_mm_per_s": 2.51, "Vzz_1e21_V_per_m2": 5.71, "asymmetry": 0.15, "Vzz_axis": "at 89° to its shortest bond (to Pt)"}, "Gd3": {"isomer_shift_mm_per_s": 0.33, "quadrupole_coupling_mm_per_s": 5.93, "Vzz_1e21_V_per_m2": 13.5, "asymmetry": 0.08, "Vzz_axis": "at 78° to its shortest bond (to Pt)"}}, "mean_isomer_shift_mm_per_s": 0.34}, "structure": {"cell": {"a": 8.1, "b": 18.402, "c": 3.671}, "sites": [["Gd", "2a", 0, 0, 0], ["Gd", "4g", 0.1224, 0.4174, 0], ["Gd", "4g", 0.2472, 0.2225, 0], ["Pt", "4h", 0.0261, 0.3047, 0.5], ["In", "4h", 0.0675, 0.8505, 0.5], ["In", "4h", 0.2086, 0.57, 0.5]], "relaxed_in": "r²SCAN", "starting_structure": "a calculated one from the Open Quantum Materials Database"}, "ground_state": {"method": "r²SCAN", "program": "dft", "energy_above_hull_meV_per_atom": 0, "magnetic_order": "ferrimagnetic", "kind_of_order_is_decided_in_this_method": false}, "notes_on_the_results": {"notes": ["No hyperfine field is given, since in our tests at Eu and Gd its contact part was 3 to 8 times the whole measured field.", "The remaining notes are on the crystal's structure and ground state.", "The magnetic order is undecided, since the lowest states are too close to rank with confidence."]}, "run_times": {"this_property": ["r²SCAN single point with electric field gradients, 2 runs (22 atoms, spin-polarised): 3.2 min (180 k-points) and 5.0 min (360 k-points) on 16 vCPUs (AMD EPYC)."]}}